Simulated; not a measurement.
{"formula": "Ba4Fe3S6F4", "space_group": "Pnma", "property": "electric field gradients and quadrupole couplings", "method": {"name": "r²SCAN", "program": "dft", "known_error": "In our tests on 74 crystals, none a known magnet or with a U, 83 quadrupole couplings lay typically 10% from the measured ones, but small ones can be far off, and in four salts with nearly degenerate d orbitals Fe's Mössbauer splittings were mostly 1.6 to 3 times too large."}, "notes": ["The gradients are for atoms at rest. Vzz is the tensor's principal value of largest size. A coupling is the size of eQVzz/h, for the isotope's tabulated quadrupole moment Q (Stone, IAEA, INDC(NDS)-0833, 2021). A site's number counts its element's sites in the structure's order.", "The gradients are those of the magnetic state, whose order, uneven filling of the orbitals or slight distortion can give a site a gradient or an asymmetry that the structure's symmetry forbids. Where it makes a site's atoms differ, the largest is given. An NQR line leaves out the hyperfine field of that order, which would split it.", "The remaining notes are on the crystal's structure and ground state.", "r²SCAN can choose the wrong magnetic order, or give one to a crystal that really has none."], "caution": "Some of these results are doubtful; see the notes after them.", "values": {"sites": {"Ba1": {"Vzz_1e21_V_per_m2": -3.3, "asymmetry": 0.41, "isotope": "137Ba", "quadrupole_coupling_size_MHz": 18.9, "highest_NQR_line_MHz": 9.69}, "Ba2": {"Vzz_1e21_V_per_m2": 3.16, "asymmetry": 0.18, "isotope": "137Ba", "quadrupole_coupling_size_MHz": 18.1, "highest_NQR_line_MHz": 9.08}, "Fe1": {"Vzz_1e21_V_per_m2": 5.92, "asymmetry": 0.86}, "Fe2": {"Vzz_1e21_V_per_m2": -8.4, "asymmetry": 0.05}, "Fe3": {"Vzz_1e21_V_per_m2": 6.23, "asymmetry": 0.87}, "S1": {"Vzz_1e21_V_per_m2": -6.03, "asymmetry": 0.57, "Vzz_axis": "along b", "isotope": "33S", "quadrupole_coupling_size_MHz": 10.1, "highest_NQR_line_MHz": 5.32}, "S2": {"Vzz_1e21_V_per_m2": -5.89, "asymmetry": 0.47, "Vzz_axis": "along b", "isotope": "33S", "quadrupole_coupling_size_MHz": 9.88, "highest_NQR_line_MHz": 5.12}, "S3": {"Vzz_1e21_V_per_m2": -3.21, "asymmetry": 0.46, "Vzz_axis": "at 88° to its shortest bond (to Fe)", "isotope": "33S", "quadrupole_coupling_size_MHz": 5.38, "highest_NQR_line_MHz": 2.78}, "S4": {"Vzz_1e21_V_per_m2": -1.67, "asymmetry": 0.89, "Vzz_axis": "at 84° to its shortest bond (to Fe)", "isotope": "33S", "quadrupole_coupling_size_MHz": 2.81, "highest_NQR_line_MHz": 1.58}, "F1": {"Vzz_1e21_V_per_m2": 0.5, "asymmetry": 0.75}, "F2": {"Vzz_1e21_V_per_m2": 0.54, "asymmetry": 0.42}}}, "structure": {"cell": {"a": 12.307, "b": 19.195, "c": 6.117}, "sites": [["Ba", "8d", 0.0017, 0.0796, 0.2485], ["Ba", "8d", 0.2487, 0.0781, 0.7421], ["Fe", "4c", 0.0594, 0.25, 0.8942], ["Fe", "4c", 0.2039, 0.25, 0.3659], ["Fe", "4c", 0.4082, 0.25, 0.9116], ["S", "4c", 0.0204, 0.25, 0.2604], ["S", "4c", 0.2362, 0.25, 0.7465], ["S", "8d", 0.0109, 0.651, 0.2547], ["S", "8d", 0.2393, 0.648, 0.7388], ["F", "8d", 0.1236, -0.0009, 0.4959], ["F", "8d", 0.1237, 0.0009, 0.9953]], "relaxed_in": "r²SCAN", "starting_structure": "a measured one from the Crystallography Open Database"}, "ground_state": {"method": "r²SCAN", "program": "dft", "energy_above_hull_meV_per_atom": 1, "magnetic_order": "antiferromagnetic"}, "notes_on_the_results": {"notes": ["By Löwdin's projections, S1's p orbital along the axis of Vzz holds 1.68 electrons, and the two across it 1.60 each on average; S2's p orbital along the axis of Vzz holds 1.68 electrons, and the two across it 1.60 each on average; S3's p orbital along the axis of Vzz holds 1.66 electrons, and the two across it 1.60 each on average. These counts move charge from anions to cations, so they compare only between sites with like neighbours, and to about 0.03 electron. In our tests an imbalance of under 0.2 electron followed the gradient poorly.", "Where the asymmetry is near 1, Vzz's sign and axis say little.", "The remaining notes are on the crystal's structure and ground state.", "The crystal's relaxation moved far from the starting structure.", "An atom of Fe has a shortest bond of 2.35 Å, against 2.51 in the starting structure.", "Without a U, the gap in r²SCAN of a compound with moments on an open d shell can be several times too narrow."]}, "run_times": {"this_property": ["r²SCAN single point with electric field gradients (136 atoms, 15 k-points, spin-polarised): 6.7 min on 16 vCPUs (Intel Xeon).", "r²SCAN single point (136 atoms, 15 k-points, spin-polarised): 10 min on 16 vCPUs (Intel Xeon).", "Together these used 4.5 vCPU-hours."]}}